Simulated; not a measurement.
{"formula": "C6H12CaMnO12", "space_group": "C2/c", "property": "one free layer's structure and bands, and the energy to peel it off the crystal", "method": {"name": "r²SCAN+U+rVV10 (U = 1.7 eV on Mn), with HSE06 for the gap that is marked so", "program": "dft", "known_error": "Layers with moments or a Hubbard U are all but untested against measurement, and in our tests of r²SCAN+rVV10 on others its exfoliation energies lay within the wide scatter of measurements for three crystals and 35% under the one measurement for a fourth, the gaps of 11 monolayers were on average a fifth narrower than tunnelling spectra give on a substrate (which itself narrows them), and the ionisation energies of three dichalcogenides were within 0.15 eV of the usual values on a substrate, so that with the narrow gaps their affinities came out 0.4 to 0.6 eV too large, while wide-gap BN's ionisation energy was 1.5 eV too small. Those tests were all without HSE06."}, "notes": ["Energies are for each Å² that the layer has in the crystal.", "The layers touch through hydrogen atoms and may be held by hydrogen bonds, which hold none of the crystals in our tests.", "X lies along the layer's a, and Y along its b.", "The layer's gap and levels depend on the Hubbard U, and on the program: in our tests on three such layers, two programs' gaps differed by 0.03 to 0.5 eV.", "The layer's values leave out spin–orbit coupling.", "The free layer keeps the order of spins that it has within the crystal, and no other was tried.", "The shortest contact between the crystal's layers is H–O.", "The layer was relaxed with about 14 Å of vacuum between its images, keeping its symmetry, and wasn't tested for distortions or unstable vibrations. Its cell is converged to about 0.3% by its stress, with any steps made between relaxations in fixed cells.", "The space group and the ground state are the bulk crystal's, as are the sizes of the errors in the later notes, though their warnings about the method hold for the layer too.", "The remaining notes are on the crystal's structure and ground state.", "In our tests on oxides of divalent Mn or Ni, the gap in r²SCAN with a U was mostly too narrow, by up to 1.8 eV.", "r²SCAN+U+rVV10 can choose the wrong magnetic order, or give one to a crystal that really has none."], "caution": "Some of these results are doubtful; see the notes after them.", "values": {"exfoliation_energy_meV_per_Å2": 20.0, "exfoliation_energy_meV_per_atom": 32, "exfoliation_energy_without_relaxing_the_layer_meV_per_Å2": 35.9, "layer_band_gap_eV": 3.67, "layer_gap_is_direct": null, "layer_least_direct_gap_within_one_spin_eV": 3.7, "layer_least_direct_gap_at": "Γ", "layer_band_gap_hse06_eV": 4.87, "layer_ionisation_energy_eV": 5.42, "layer_electron_affinity_eV": 1.75, "layer_magnetic_order": "ferromagnetic", "layer_net_moment_μB_per_formula_unit": 5.0, "layer_thickness_between_outermost_nuclei_Å": 6.65, "layer_strain_when_freed_percent": {"least": -8.9, "greatest": 3.6}, "layer_spacing_in_the_crystal_Å": 5.75, "shortest_contact_between_layers_Å": 1.82}, "structure": {"free_layer": {"layer_group_in_its_standard_setting": "p2/b11", "cell": {"a": 6.861, "b": 13.972, "gamma": 90.0}, "columns": ["element", "x", "y", "height_Å", "moment_within_its_sphere_μB"], "atoms": [["Ca", 0.1043, 0.25, 0.0, 0.0], ["Ca", 0.8957, 0.75, 0.0, 0.0], ["Mn", 0.5, 0.0, 0.0, 4.28], ["Mn", 0.5, 0.5, 0.0, 4.28], ["H", 0.3957, 0.6986, -3.327, 0.0], ["H", 0.6043, 0.1986, -3.327, 0.0], ["H", 0.4679, 0.5765, -3.023, 0.0], ["H", 0.5321, 0.0765, -3.023, 0.0], ["H", 0.4937, 0.8559, -1.893, 0.0], ["H", 0.5063, 0.3559, -1.893, 0.0], ["H", 0.278, 0.8953, -1.782, 0.0], ["H", 0.722, 0.3953, -1.782, 0.0], ["H", 0.0762, 0.4446, -1.305, 0.0], ["H", 0.9238, 0.9446, -1.305, 0.0], ["H", 0.0853, 0.9252, -0.259, 0.0], ["H", 0.9147, 0.4251, -0.259, 0.0], ["H", 0.0853, 0.5749, 0.259, 0.0], ["H", 0.9147, 0.0749, 0.259, 0.0], ["H", 0.0762, 0.0554, 1.305, 0.0], ["H", 0.9238, 0.5554, 1.305, 0.0], ["H", 0.278, 0.6047, 1.782, 0.0], ["H", 0.722, 0.1047, 1.782, 0.0], ["H", 0.4937, 0.6441, 1.893, 0.0], ["H", 0.5063, 0.1441, 1.893, 0.0], ["H", 0.4679, 0.9235, 3.023, 0.0], ["H", 0.5321, 0.4235, 3.023, 0.0], ["H", 0.3957, 0.8014, 3.327, 0.0], ["H", 0.6043, 0.3014, 3.327, 0.0], ["C", 0.4264, 0.6446, -2.574, 0.0], ["C", 0.5736, 0.1446, -2.574, 0.0], ["C", 0.4065, 0.1778, -1.687, 0.0], ["C", 0.5935, 0.6778, -1.687, 0.0], ["C", 0.2497, 0.6297, -1.682, 0.0], ["C", 0.7503, 0.1297, -1.682, 0.0], ["C", 0.2497, 0.8703, 1.682, 0.0], ["C", 0.7503, 0.3703, 1.682, 0.0], ["C", 0.4065, 0.3222, 1.687, 0.0], ["C", 0.5935, 0.8222, 1.687, 0.0], ["C", 0.4264, 0.8554, 2.574, 0.0], ["C", 0.5736, 0.3554, 2.574, 0.0], ["O", 0.3425, 0.2614, -1.801, 0.0], ["O", 0.6575, 0.7614, -1.801, 0.0], ["O", 0.4149, 0.9138, -1.758, 0.01], ["O", 0.5851, 0.4138, -1.758, 0.01], ["O", 0.1284, 0.6948, -1.566, 0.0], ["O", 0.8716, 0.1948, -1.566, 0.0], ["O", 0.0195, 0.8969, -1.043, 0.0], ["O", 0.9805, 0.3969, -1.043, 0.0], ["O", 0.2424, 0.5502, -1.035, 0.01], ["O", 0.7576, 0.0502, -1.035, 0.01], ["O", 0.3387, 0.12, -0.821, 0.01], ["O", 0.6613, 0.62, -0.821, 0.01], ["O", 0.3387, 0.38, 0.821, 0.01], ["O", 0.6613, 0.88, 0.821, 0.01], ["O", 0.2424, 0.9498, 1.035, 0.01], ["O", 0.7576, 0.4498, 1.035, 0.01], ["O", 0.0195, 0.6031, 1.043, 0.0], ["O", 0.9805, 0.1031, 1.043, 0.0], ["O", 0.1284, 0.8052, 1.566, 0.0], ["O", 0.8716, 0.3052, 1.566, 0.0], ["O", 0.4149, 0.5862, 1.758, 0.01], ["O", 0.5851, 0.0862, 1.758, 0.01], ["O", 0.3425, 0.2386, 1.801, 0.0], ["O", 0.6575, 0.7386, 1.801, 0.0]], "relaxed_in": "r²SCAN+U+rVV10 (U = 1.7 eV on Mn)"}, "bulk_crystal": {"cell": {"a": 13.504, "b": 7.529, "c": 13.165, "beta": 119.27}, "sites": [["Ca", "4e", 0, 0.117, 0.25], ["Mn", "4c", 0.25, 0.25, 0], ["H", "8f", 0.0344, 0.1983, 0.9738], ["H", "8f", 0.0952, 0.3055, 0.0904], ["H", "8f", 0.119, 0.3872, 0.6246], ["H", "8f", 0.1482, 0.3231, 0.445], ["H", "8f", 0.1647, 0.1406, 0.5087], ["H", "8f", 0.2542, 0.3399, 0.7442], ["C", "8f", 0.1248, 0.175, 0.7348], ["C", "8f", 0.1559, 0.4912, 0.2869], ["C", "8f", 0.1639, 0.3553, 0.717], ["O", "8f", 0.0702, 0.0771, 0.6478], ["O", "8f", 0.1088, 0.2155, 0.4478], ["O", "8f", 0.0992, 0.2763, 0.0201], ["O", "8f", 0.1089, 0.3516, 0.2323], ["O", "8f", 0.1484, 0.1224, 0.8361], ["O", "8f", 0.1993, 0.4943, 0.8965]], "relaxed_in": "r²SCAN+U+rVV10 (U = 1.7 eV on Mn)", "starting_structure": "a measured one from the Crystallography Open Database"}}, "ground_state": {"method": "r²SCAN+U+rVV10", "program": "dft", "energy_above_hull_meV_per_atom": 71, "magnetic_order": "ferromagnetic", "kind_of_order_is_decided_in_this_method": false}, "notes_on_the_results": {"notes": ["The layer changes its shape when it's freed, with atoms moving by up to 1.8 Å.", "The layer's gap comes out indirect, with its valence top at X and its conduction bottom at Γ, but by under 0.1 eV, too little for the method to settle.", "In HSE06, by the DFT code, at the same positions and without spin–orbit coupling, the layer's gap is 4.87 eV. The crystal's gap in HSE06 is 4.49 eV.", "The remaining notes are on the crystal's structure and ground state.", "The magnetic order is undecided, since the lowest states are too close to rank with confidence.", "The gap depends on the order: in r²SCAN+U+rVV10 and on the same k-points, another state, with opposed spins and no net moment, has a gap that is 0.05 eV wider."]}, "run_times": {"this_property": ["r²SCAN+U+rVV10 single point, 9 runs (64 atoms, spin-polarised): from 21 s (30 k-points) to 43 s (8 k-points, cell with vacuum) on 16 vCPUs (AMD EPYC), summing to 4.3 min.", "r²SCAN+U+rVV10 relaxation in a fixed cell, 10 runs (64 atoms, spin-polarised): from 53 s (6 k-points, cell with vacuum, 8 steps) to 2.1 min (30 k-points, 17 steps) on 16 vCPUs (AMD EPYC), summing to 12 min.", "r²SCAN+U+rVV10 single point with band energies, 2 runs (64 atoms, 8 k-points, spin-polarised, cell with vacuum): 1.8 min (bands at 20 k-points) and 2.6 min (bands at 42 k-points) on 16 vCPUs (AMD EPYC).", "HSE06 single point with band energies (64 atoms, 4 k-points, bands at 1 k-point, spin-polarised, cell with vacuum): 96 s on 32 vCPUs (AMD EPYC).", "HSE06 single point with band energies (64 atoms, 12 k-points, bands at 2 k-points, spin-polarised): 65 s on 16 vCPUs (AMD EPYC).", "Together these used 6.8 vCPU-hours."]}}